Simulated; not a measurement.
{"material": "amorphous AlSmO₃ on GaN", "family": "amorphous insulators on GaN and silicon carbide", "design": {"channel": "GaN", "host": "Al", "guest": "Sm", "share": 0.5, "nitrogen": 0}, "what": "one periodic stack of amorphous AlSmO₃ and GaN(0001), with two interfaces", "formula": "Al23Ga120Sm23H18N120O78", "method": "Quenched from the melt with the learned potential PET-MAD, and partly relaxed in r²SCAN (our DFT code) with the channel's inner planes held. The barriers use this stack's line-up, HSE06 edges for the channel, and dielectric-dependent PBE0 edges for the vibrating glass. The channel is two mirrored halves, whose backs are capped with hydrogen and face each other across a gap.", "check_against_measurements": {"summary": "Barriers for holes were compared with 18 photoemission values from three groups, mostly of simple oxides on GaN. A change of insulator within one group's values was 0.63 eV off, against 1.03 eV for predicting no change, but among the metal oxides alone it was hardly better than predicting no change. Barriers for electrons failed the same check (1.6 eV off, no better than no change), and oxynitrides, the interface's own dipole and the other properties are unchecked.", "properties": {"barrier for holes": {"bar": "missed, with an error in a change of 0.63 eV, where 0.5 was allowed and predicting no change gives 1.03", "least_change_taken_as_resolved": "0.65 eV"}}, "failed": {"barrier for electrons": "an error in a change of 1.63 eV, against a bar of 0.50 and 1.60 for predicting no change"}}, "known_limit": "Against 12 measured cases on GaN and SiC, ten of this method's conduction edges were within about 0.8 eV, as often high as low. MgO's was about 3 eV too low, and that of an oxide of Al and Ti 1.5 eV too high. So a change in the barrier for electrons between insulators was no better than predicting none. Where our DFT code holds a lanthanide's 4f shell in the core, it uses pslibrary's PAW files with an added f projector. That projector was set by agreement with VASP, so a repeat in VASP isn't wholly independent.", "caveats": ["The learned potential treated Sm as Y. DFT has Sm with its 4f shell in the core, so the edges leave out any 4f levels.", "By our own rule, a cell is partly crystallised if its cations' strongest Bragg peak is over half a perfect crystal's. Glassy ones have 0.15 to 0.4 of it, and some lie between.", "The hybrid's gaps of these glasses can miss those of real films by about 2 eV either way. Silica's is 9.9 eV against a measured 8.9 (Afanas'ev and Stesmans, 2000), and MgO's barriers on GaN are 2.3 eV for holes and 0.1 for electrons, against a measured 1.2 and 2.8 (Supardan and colleagues, 2019)."], "against_photoemission": "This very pair wasn't compared. In the check's Al₂O₃ on GaN, the insulator's conduction edge over the channel's valence edge is 0.13 eV above the median of 3 series of measurements (whose values span 0.8 eV), and the barrier for holes is within 0.1 eV of the median of 2 series of measurements (whose values span 0.8 eV). In the check's Al₀.₆₄Ti₀.₃₆O₁.₆₈ on GaN, the insulator's conduction edge over the channel's valence edge is 1.55 eV above one group's measured value, and the barrier for holes is 0.66 eV above one group's measured value. This design may miss by another amount.", "quench_ps": 13.8, "partly_crystallised": false, "strongest_bragg_peak_of_the_cations": 0.177, "barriers_ev": {"electrons": 1.848, "holes": 1.226}, "r2scan_gap_at_one_k_point_ev": 2.221, "largest_force_left_ev_angstrom": 0.072, "structure_from_learned_potential": {"lattice_angstrom": [[9.567, 5.524, 0.0], [-9.567, 5.524, 0.0], [0.0, 0.0, 45.692]], "sites_fractional": [["Ga", 0.0048, 0.4956, 0.612], ["Ga", 0.1723, 0.8352, 0.6109], ["Ga", 0.9946, 0.995, 0.6153], ["Ga", 0.1671, 0.3338, 0.6147], ["Ga", 0.3366, 0.6683, 0.6134], ["Ga", 0.3308, 0.1622, 0.6121], ["Ga", 0.5019, 0.4952, 0.6151], ["Ga", 0.6675, 0.8323, 0.6132], ["Ga", 0.5077, 0.0, 0.6154], ["Ga", 0.6727, 0.3335, 0.6138], ["Ga", 0.8402, 0.6622, 0.6137], ["Ga", 0.836, 0.1674, 0.6151], ["N", 0.1694, 0.6653, 0.5989], ["N", 0.341, 0.0011, 0.5998], ["N", 0.1634, 0.1637, 0.6012], ["N", 0.3363, 0.4984, 0.6009], ["N", 0.5025, 0.8339, 0.5993], ["N", 0.5012, 0.33, 0.6], ["N", 0.6701, 0.663, 0.6016], ["N", 0.8335, 0.0004, 0.6001], ["N", 0.6696, 0.1659, 0.6005], ["N", 0.8374, 0.4958, 0.5989], ["N", 0.0022, 0.8344, 0.5998], ["N", 0.0023, 0.3297, 0.5992], ["Ga", 0.1671, 0.666, 0.5565], ["Ga", 0.3354, 0.0004, 0.5569], ["Ga", 0.1655, 0.1662, 0.5576], ["Ga", 0.3337, 0.4996, 0.5577], ["Ga", 0.5003, 0.8339, 0.5571], ["Ga", 0.5006, 0.3334, 0.5572], ["Ga", 0.6669, 0.6659, 0.5578], ["Ga", 0.8336, 0.0007, 0.5575], ["Ga", 0.667, 0.1663, 0.5576], ["Ga", 0.8336, 0.4991, 0.5567], ["Ga", 0.9998, 0.8339, 0.5571], ["Ga", 1.0, 0.3324, 0.5569], ["N", 0.0, 0.5, 0.5432], ["N", 0.1667, 0.8333, 0.5432], ["N", 0.0, 0.0, 0.5432], ["N", 0.1667, 0.3333, 0.5432], ["N", 0.3333, 0.6667, 0.5432], ["N", 0.3333, 0.1667, 0.5432], ["N", 0.5, 0.5, 0.5432], ["N", 0.6667, 0.8333, 0.5432], ["N", 0.5, 0.0, 0.5432], ["N", 0.6667, 0.3333, 0.5432], ["N", 0.8333, 0.6667, 0.5432], ["N", 0.8333, 0.1667, 0.5432], ["Ga", 0.0, 0.5, 0.5004], ["Ga", 0.1667, 0.8333, 0.5004], ["Ga", 0.0, 0.0, 0.5004], ["Ga", 0.1667, 0.3333, 0.5004], ["Ga", 0.3333, 0.6667, 0.5004], ["Ga", 0.3333, 0.1667, 0.5004], ["Ga", 0.5, 0.5, 0.5004], ["Ga", 0.6667, 0.8333, 0.5004], ["Ga", 0.5, 0.0, 0.5004], ["Ga", 0.6667, 0.3333, 0.5004], ["Ga", 0.8333, 0.6667, 0.5004], ["Ga", 0.8333, 0.1667, 0.5004], ["N", 0.1667, 0.6667, 0.4864], ["N", 0.3333, 1.0, 0.4864], ["N", 0.1667, 0.1667, 0.4864], ["N", 0.3333, 0.5, 0.4864], ["N", 0.5, 0.8333, 0.4864], ["N", 0.5, 0.3333, 0.4864], ["N", 0.6667, 0.6667, 0.4864], ["N", 0.8333, 1.0, 0.4864], ["N", 0.6667, 0.1667, 0.4864], ["N", 0.8333, 0.5, 0.4864], ["N", 0.0, 0.8333, 0.4864], ["N", 1.0, 0.3333, 0.4864], ["Ga", 0.1667, 0.6667, 0.4435], ["Ga", 0.3333, 1.0, 0.4435], ["Ga", 0.1667, 0.1667, 0.4435], ["Ga", 0.3333, 0.5, 0.4435], ["Ga", 0.5, 0.8333, 0.4435], ["Ga", 0.5, 0.3333, 0.4435], ["Ga", 0.6667, 0.6667, 0.4435], ["Ga", 0.8333, 1.0, 0.4435], ["Ga", 0.6667, 0.1667, 0.4435], ["Ga", 0.8333, 0.5, 0.4435], ["Ga", 0.0, 0.8333, 0.4435], ["Ga", 1.0, 0.3333, 0.4435], ["N", 0.0, 0.5, 0.4295], ["N", 0.1667, 0.8333, 0.4295], ["N", 0.0, 0.0, 0.4295], ["N", 0.1667, 0.3333, 0.4295], ["N", 0.3333, 0.6667, 0.4295], ["N", 0.3333, 0.1667, 0.4295], ["N", 0.5, 0.5, 0.4295], ["N", 0.6667, 0.8333, 0.4295], ["N", 0.5, 0.0, 0.4295], ["N", 0.6667, 0.3333, 0.4295], ["N", 0.8333, 0.6667, 0.4295], ["N", 0.8333, 0.1667, 0.4295], ["Ga", 0.0, 0.5, 0.3867], ["Ga", 0.1667, 0.8333, 0.3867], ["Ga", 0.0, 0.0, 0.3867], ["Ga", 0.1667, 0.3333, 0.3867], ["Ga", 0.3333, 0.6667, 0.3867], ["Ga", 0.3333, 0.1667, 0.3867], ["Ga", 0.5, 0.5, 0.3867], ["Ga", 0.6667, 0.8333, 0.3867], ["Ga", 0.5, 0.0, 0.3867], ["Ga", 0.6667, 0.3333, 0.3867], ["Ga", 0.8333, 0.6667, 0.3867], ["Ga", 0.8333, 0.1667, 0.3867], ["N", 0.1667, 0.6667, 0.3727], ["N", 0.3333, 1.0, 0.3727], ["N", 0.1667, 0.1667, 0.3727], ["N", 0.3333, 0.5, 0.3727], ["N", 0.5, 0.8333, 0.3727], ["N", 0.5, 0.3333, 0.3727], ["N", 0.6667, 0.6667, 0.3727], ["N", 0.8333, 1.0, 0.3727], ["N", 0.6667, 0.1667, 0.3727], ["N", 0.8333, 0.5, 0.3727], ["N", 0.0, 0.8333, 0.3727], ["N", 1.0, 0.3333, 0.3727], ["H", 0.3333, 1.0, 0.3504], ["H", 0.1667, 0.1667, 0.3504], ["H", 0.3333, 0.5, 0.3504], ["H", 0.5, 0.8333, 0.3504], ["H", 0.6667, 0.6667, 0.3504], ["H", 0.6667, 0.1667, 0.3504], ["H", 0.8333, 0.5, 0.3504], ["H", 0.0, 0.8333, 0.3504], ["H", 1.0, 0.3333, 0.3504], ["Ga", 0.0041, 0.5065, 0.9988], ["Ga", 0.1778, 0.8417, 0.0018], ["Ga", 0.0037, 0.0072, 0.0013], ["Ga", 0.1661, 0.337, 0.9992], ["Ga", 0.3367, 0.6725, 0.9992], ["Ga", 0.3375, 0.1692, 0.9994], ["Ga", 0.4968, 0.5029, 0.9978], ["Ga", 0.6676, 0.8345, 0.0021], ["Ga", 0.5035, 0.0014, 0.0], ["Ga", 0.6737, 0.3437, 0.9992], ["Ga", 0.8382, 0.6743, 0.0017], ["Ga", 0.8308, 0.1672, 0.9986], ["N", 0.1702, 0.6697, 0.014], ["N", 0.3426, 0.0077, 0.0153], ["N", 0.1716, 0.1727, 0.0135], ["N", 0.3312, 0.5029, 0.0135], ["N", 0.5026, 0.8363, 0.0147], ["N", 0.5038, 0.3386, 0.0129], ["N", 0.6656, 0.6664, 0.0141], ["N", 0.8338, 0.0034, 0.0147], ["N", 0.6684, 0.1722, 0.0128], ["N", 0.8385, 0.5073, 0.0143], ["N", 0.0084, 0.8424, 0.0148], ["N", 0.9974, 0.335, 0.0131], ["Ga", 0.1671, 0.6664, 0.0566], ["Ga", 0.335, 0.0015, 0.0573], ["Ga", 0.168, 0.1679, 0.0566], ["Ga", 0.3332, 0.5004, 0.0562], ["Ga", 0.4997, 0.8334, 0.0571], ["Ga", 0.5007, 0.3343, 0.0559], ["Ga", 0.6657, 0.6656, 0.0568], ["Ga", 0.8334, 0.0009, 0.0571], ["Ga", 0.667, 0.1675, 0.0562], ["Ga", 0.8342, 0.5006, 0.0568], ["Ga", 0.0015, 0.8347, 0.0572], ["Ga", 0.9996, 0.3336, 0.0561], ["N", 0.0, 0.5, 0.0708], ["N", 0.1667, 0.8333, 0.0708], ["N", 0.0, 0.0, 0.0708], ["N", 0.1667, 0.3333, 0.0708], ["N", 0.3333, 0.6667, 0.0708], ["N", 0.3333, 0.1667, 0.0708], ["N", 0.5, 0.5, 0.0708], ["N", 0.6667, 0.8333, 0.0708], ["N", 0.5, 0.0, 0.0708], ["N", 0.6667, 0.3333, 0.0708], ["N", 0.8333, 0.6667, 0.0708], ["N", 0.8333, 0.1667, 0.0708], ["Ga", 0.0, 0.5, 0.1137], ["Ga", 0.1667, 0.8333, 0.1137], ["Ga", 0.0, 0.0, 0.1137], ["Ga", 0.1667, 0.3333, 0.1137], ["Ga", 0.3333, 0.6667, 0.1137], ["Ga", 0.3333, 0.1667, 0.1137], ["Ga", 0.5, 0.5, 0.1137], ["Ga", 0.6667, 0.8333, 0.1137], ["Ga", 0.5, 0.0, 0.1137], ["Ga", 0.6667, 0.3333, 0.1137], ["Ga", 0.8333, 0.6667, 0.1137], ["Ga", 0.8333, 0.1667, 0.1137], ["N", 0.1667, 0.6667, 0.1277], ["N", 0.3333, 1.0, 0.1277], ["N", 0.1667, 0.1667, 0.1277], ["N", 0.3333, 0.5, 0.1277], ["N", 0.5, 0.8333, 0.1277], ["N", 0.5, 0.3333, 0.1277], ["N", 0.6667, 0.6667, 0.1277], ["N", 0.8333, 1.0, 0.1277], ["N", 0.6667, 0.1667, 0.1277], ["N", 0.8333, 0.5, 0.1277], ["N", 0.0, 0.8333, 0.1277], ["N", 1.0, 0.3333, 0.1277], ["Ga", 0.1667, 0.6667, 0.1705], ["Ga", 0.3333, 1.0, 0.1705], ["Ga", 0.1667, 0.1667, 0.1705], ["Ga", 0.3333, 0.5, 0.1705], ["Ga", 0.5, 0.8333, 0.1705], ["Ga", 0.5, 0.3333, 0.1705], ["Ga", 0.6667, 0.6667, 0.1705], ["Ga", 0.8333, 1.0, 0.1705], ["Ga", 0.6667, 0.1667, 0.1705], ["Ga", 0.8333, 0.5, 0.1705], ["Ga", 0.0, 0.8333, 0.1705], ["Ga", 1.0, 0.3333, 0.1705], ["N", 0.0, 0.5, 0.1845], ["N", 0.1667, 0.8333, 0.1845], ["N", 0.0, 0.0, 0.1845], ["N", 0.1667, 0.3333, 0.1845], ["N", 0.3333, 0.6667, 0.1845], ["N", 0.3333, 0.1667, 0.1845], ["N", 0.5, 0.5, 0.1845], ["N", 0.6667, 0.8333, 0.1845], ["N", 0.5, 0.0, 0.1845], ["N", 0.6667, 0.3333, 0.1845], ["N", 0.8333, 0.6667, 0.1845], ["N", 0.8333, 0.1667, 0.1845], ["Ga", 0.0, 0.5, 0.2274], ["Ga", 0.1667, 0.8333, 0.2274], ["Ga", 0.0, 0.0, 0.2274], ["Ga", 0.1667, 0.3333, 0.2274], ["Ga", 0.3333, 0.6667, 0.2274], ["Ga", 0.3333, 0.1667, 0.2274], ["Ga", 0.5, 0.5, 0.2274], ["Ga", 0.6667, 0.8333, 0.2274], ["Ga", 0.5, 0.0, 0.2274], ["Ga", 0.6667, 0.3333, 0.2274], ["Ga", 0.8333, 0.6667, 0.2274], ["Ga", 0.8333, 0.1667, 0.2274], ["N", 0.1667, 0.6667, 0.2414], ["N", 0.3333, 1.0, 0.2414], ["N", 0.1667, 0.1667, 0.2414], ["N", 0.3333, 0.5, 0.2414], ["N", 0.5, 0.8333, 0.2414], ["N", 0.5, 0.3333, 0.2414], ["N", 0.6667, 0.6667, 0.2414], ["N", 0.8333, 1.0, 0.2414], ["N", 0.6667, 0.1667, 0.2414], ["N", 0.8333, 0.5, 0.2414], ["N", 0.0, 0.8333, 0.2414], ["N", 1.0, 0.3333, 0.2414], ["H", 0.3333, 1.0, 0.2637], ["H", 0.1667, 0.1667, 0.2637], ["H", 0.3333, 0.5, 0.2637], ["H", 0.5, 0.8333, 0.2637], ["H", 0.6667, 0.6667, 0.2637], ["H", 0.6667, 0.1667, 0.2637], ["H", 0.8333, 0.5, 0.2637], ["H", 0.0, 0.8333, 0.2637], ["H", 1.0, 0.3333, 0.2637], ["Al", 0.4632, 0.3139, 0.7264], ["Sm", 0.1121, 0.0731, 0.8095], ["O", 0.5212, 0.7035, 0.6984], ["O", 0.3619, 0.8049, 0.8689], ["Al", 0.6614, 0.1237, 0.9304], ["Al", 0.4445, 0.1418, 0.7884], ["O", 0.0272, 0.191, 0.9057], ["O", 0.6327, 0.4411, 0.893], ["O", 0.881, 0.6429, 0.6517], ["O", 0.6647, 0.8429, 0.6534], ["Sm", 0.8593, 0.9072, 0.8695], ["O", 0.7817, 0.9981, 0.7019], ["O", 0.8613, 0.725, 0.963], ["O", 0.5006, 0.2197, 0.6997], ["O", 0.1935, 0.7417, 0.7483], ["O", 0.8043, 0.285, 0.9128], ["Sm", 0.0072, 0.819, 0.7332], ["O", 0.372, 0.5619, 0.8468], ["O", 0.0029, 0.526, 0.9588], ["Sm", 0.3198, 0.9769, 0.6841], ["O", 0.3671, 0.3904, 0.9024], ["O", 0.6914, 0.1037, 0.7423], ["O", 0.2526, 0.5581, 0.7224], ["O", 0.6903, 0.6648, 0.7852], ["Al", 0.5218, 0.8366, 0.8832], ["Sm", 0.6497, 0.72, 0.7346], ["O", 0.5207, 0.9911, 0.6568], ["Sm", 0.0221, 0.5221, 0.735], ["Sm", 0.9574, 0.3161, 0.8775], ["Sm", 0.6879, 0.4612, 0.7788], ["Al", 0.7878, 0.0468, 0.8193], ["O", 0.1644, 0.5151, 0.886], ["O", 0.8358, 0.1084, 0.8548], ["Al", 0.9888, 0.175, 0.9437], ["O", 0.6158, 0.9609, 0.9113], ["Al", 0.8327, 0.8546, 0.9477], ["O", 0.4868, 0.4531, 0.6559], ["Al", 0.9901, 0.3415, 0.6743], ["O", 0.4936, 0.788, 0.7561], ["O", 0.6195, 0.8063, 0.8566], ["O", 0.051, 0.4382, 0.832], ["O", 0.1611, 0.9956, 0.7079], ["O", 0.4851, 0.7001, 0.9096], ["Sm", 0.5056, 0.3392, 0.9333], ["Sm", 0.1331, 0.1543, 0.6849], ["O", 0.1353, 0.3246, 0.9587], ["O", 0.0803, 0.9895, 0.8575], ["O", 0.8973, 0.4814, 0.7961], ["O", 0.9099, 0.5717, 0.911], ["Al", 0.5045, 0.8219, 0.6732], ["O", 0.9739, 0.0196, 0.9607], ["O", 0.5132, 0.1412, 0.9204], ["O", 0.0269, 0.6731, 0.7002], ["O", 0.2251, 0.9385, 0.9108], ["O", 0.2069, 0.2652, 0.8357], ["Al", 0.3443, 0.7392, 0.7326], ["Al", 0.4916, 0.2986, 0.6652], ["O", 0.8496, 0.2026, 0.6548], ["Al", 0.8097, 0.8919, 0.6774], ["O", 0.457, 0.2699, 0.7628], ["O", 0.6994, 0.3697, 0.9586], ["O", 0.8771, 0.1831, 0.7949], ["Al", 0.0445, 0.6664, 0.6633], ["Al", 0.5243, 0.8243, 0.942], ["Sm", 0.2127, 0.1952, 0.8808], ["O", 0.8158, 0.761, 0.7002], ["O", 0.7832, 0.6814, 0.8638], ["Al", 0.9688, 0.3624, 0.7981], ["O", 0.6294, 0.9488, 0.8006], ["Sm", 0.2877, 0.5053, 0.9286], ["O", 0.305, 0.7052, 0.8138], ["Al", 0.5723, 0.9744, 0.7661], ["Al", 0.8518, 0.821, 0.7881], ["O", 0.3774, 0.4865, 0.7898], ["Al", 0.3548, 0.0133, 0.9407], ["Sm", 0.5783, 0.2906, 0.854], ["O", 0.6576, 0.3355, 0.6542], ["O", 0.3667, 0.6905, 0.9592], ["Sm", 0.904, 0.121, 0.7463], ["O", 0.8915, 0.851, 0.9131], ["O", 0.3651, 0.6809, 0.653], ["O", 0.1537, 0.3399, 0.6558], ["O", 0.3286, 0.1568, 0.6537], ["O", 0.1828, 0.8249, 0.6511], ["O", 0.0195, 0.8371, 0.7846], ["O", 0.8219, 0.1554, 0.9569], ["Al", 0.3553, 0.4194, 0.8256], ["O", 0.2177, 0.8657, 0.9627], ["O", 0.3216, 0.325, 0.7111], ["Sm", 0.3481, 0.5119, 0.6826], ["O", 0.8304, 0.4483, 0.8565], ["O", 0.8511, 0.8948, 0.7533], ["O", 0.6731, 0.8357, 0.9603], ["O", 0.0336, 0.2619, 0.7064], ["O", 0.5108, 0.981, 0.9587], ["O", 0.4127, 0.8626, 0.7035], ["Sm", 0.2201, 0.8203, 0.7933], ["Sm", 0.7797, 0.5349, 0.6949], ["O", 0.2916, 0.0394, 0.8102], ["O", 0.1102, 0.1626, 0.7659], ["Sm", 0.5016, 0.717, 0.8091], ["O", 0.8703, 0.3737, 0.6996], ["O", 0.3755, 0.1485, 0.8678], ["O", 0.0386, 0.5073, 0.653], ["O", 0.515, 0.4337, 0.8368], ["O", 0.0547, 0.3905, 0.7648], ["O", 0.3476, 0.1539, 0.9594], ["Sm", 0.5473, 0.5778, 0.8761], ["Al", 0.8051, 0.556, 0.8818], ["O", 0.4659, 0.4837, 0.9585], ["Sm", 0.2391, 0.3782, 0.7541], ["Sm", 0.0393, 0.7668, 0.9334], ["Al", 0.8542, 0.4312, 0.9369], ["O", 0.1029, 0.7079, 0.8411], ["O", 0.854, 0.5744, 0.7432], ["Sm", 0.2464, 0.9245, 0.8647], ["Sm", 0.696, 0.146, 0.6933], ["Al", 0.9668, 0.5429, 0.8319], ["O", 0.4262, 0.9922, 0.7708], ["Al", 0.2458, 0.6259, 0.8526], ["O", 0.9682, 0.986, 0.656], ["O", 0.5979, 0.4908, 0.7262], ["O", 0.8692, 0.9388, 0.8157], ["O", 0.5988, 0.2564, 0.807]]}, "structure_after_r2scan": {"lattice_angstrom": [[9.567, 5.524, 0.0], [-9.567, 5.524, 0.0], [0.0, 0.0, 45.692]], "sites_fractional": [["Ga", 0.0026, 0.4966, 0.611], ["Ga", 0.1688, 0.8336, 0.6095], ["Ga", 0.9933, 0.9925, 0.6141], ["Ga", 0.1633, 0.3314, 0.6134], ["Ga", 0.3341, 0.6683, 0.6127], ["Ga", 0.3277, 0.1612, 0.6118], ["Ga", 0.4993, 0.4951, 0.6155], ["Ga", 0.6665, 0.8359, 0.614], ["Ga", 0.5034, 0.9991, 0.6144], ["Ga", 0.6678, 0.3308, 0.6137], ["Ga", 0.8352, 0.6622, 0.6129], ["Ga", 0.8341, 0.1681, 0.6143], ["N", 0.1678, 0.6647, 0.598], ["N", 0.3378, 0.0005, 0.5992], ["N", 0.1611, 0.1621, 0.6003], ["N", 0.3345, 0.4981, 0.6007], ["N", 0.5016, 0.8338, 0.5991], ["N", 0.4983, 0.3303, 0.5998], ["N", 0.6662, 0.665, 0.6018], ["N", 0.8321, 0.0008, 0.5998], ["N", 0.6668, 0.1649, 0.5999], ["N", 0.8332, 0.4945, 0.5989], ["N", 0.9987, 0.8315, 0.5986], ["N", 0.9995, 0.3306, 0.5984], ["Ga", 0.1671, 0.666, 0.5561], ["Ga", 0.3353, 0.0007, 0.5566], ["Ga", 0.1652, 0.1659, 0.5573], ["Ga", 0.3338, 0.4996, 0.5577], ["Ga", 0.5005, 0.834, 0.557], ["Ga", 0.5003, 0.3335, 0.5573], ["Ga", 0.6662, 0.6664, 0.558], ["Ga", 0.8332, 0.0006, 0.5574], ["Ga", 0.6668, 0.1664, 0.5574], ["Ga", 0.833, 0.4989, 0.5567], ["Ga", 0.9992, 0.8335, 0.5565], ["Ga", 0.9996, 0.3325, 0.5565], ["N", 0.0, 0.5, 0.5432], ["N", 0.1667, 0.8333, 0.5432], ["N", 0.0, 0.0, 0.5432], ["N", 0.1667, 0.3333, 0.5432], ["N", 0.3333, 0.6667, 0.5432], ["N", 0.3333, 0.1667, 0.5432], ["N", 0.5, 0.5, 0.5432], ["N", 0.6667, 0.8333, 0.5432], ["N", 0.5, 0.0, 0.5432], ["N", 0.6667, 0.3333, 0.5432], ["N", 0.8333, 0.6667, 0.5432], ["N", 0.8333, 0.1667, 0.5432], ["Ga", 0.0, 0.5, 0.5004], ["Ga", 0.1667, 0.8333, 0.5004], ["Ga", 0.0, 0.0, 0.5004], ["Ga", 0.1667, 0.3333, 0.5004], ["Ga", 0.3333, 0.6667, 0.5004], ["Ga", 0.3333, 0.1667, 0.5004], ["Ga", 0.5, 0.5, 0.5004], ["Ga", 0.6667, 0.8333, 0.5004], ["Ga", 0.5, 0.0, 0.5004], ["Ga", 0.6667, 0.3333, 0.5004], ["Ga", 0.8333, 0.6667, 0.5004], ["Ga", 0.8333, 0.1667, 0.5004], ["N", 0.1667, 0.6667, 0.4864], ["N", 0.3333, 1.0, 0.4864], ["N", 0.1667, 0.1667, 0.4864], ["N", 0.3333, 0.5, 0.4864], ["N", 0.5, 0.8333, 0.4864], ["N", 0.5, 0.3333, 0.4864], ["N", 0.6667, 0.6667, 0.4864], ["N", 0.8333, 1.0, 0.4864], ["N", 0.6667, 0.1667, 0.4864], ["N", 0.8333, 0.5, 0.4864], ["N", 0.0, 0.8333, 0.4864], ["N", 1.0, 0.3333, 0.4864], ["Ga", 0.1667, 0.6667, 0.4435], ["Ga", 0.3333, 1.0, 0.4435], ["Ga", 0.1667, 0.1667, 0.4435], ["Ga", 0.3333, 0.5, 0.4435], ["Ga", 0.5, 0.8333, 0.4435], ["Ga", 0.5, 0.3333, 0.4435], ["Ga", 0.6667, 0.6667, 0.4435], ["Ga", 0.8333, 1.0, 0.4435], ["Ga", 0.6667, 0.1667, 0.4435], ["Ga", 0.8333, 0.5, 0.4435], ["Ga", 0.0, 0.8333, 0.4435], ["Ga", 1.0, 0.3333, 0.4435], ["N", 0.0, 0.5, 0.4295], ["N", 0.1667, 0.8333, 0.4295], ["N", 0.0, 0.0, 0.4295], ["N", 0.1667, 0.3333, 0.4295], ["N", 0.3333, 0.6667, 0.4295], ["N", 0.3333, 0.1667, 0.4295], ["N", 0.5, 0.5, 0.4295], ["N", 0.6667, 0.8333, 0.4295], ["N", 0.5, 0.0, 0.4295], ["N", 0.6667, 0.3333, 0.4295], ["N", 0.8333, 0.6667, 0.4295], ["N", 0.8333, 0.1667, 0.4295], ["Ga", 0.0, 0.5, 0.3867], ["Ga", 0.1667, 0.8333, 0.3867], ["Ga", 0.0, 0.0, 0.3867], ["Ga", 0.1667, 0.3333, 0.3867], ["Ga", 0.3333, 0.6667, 0.3867], ["Ga", 0.3333, 0.1667, 0.3867], ["Ga", 0.5, 0.5, 0.3867], ["Ga", 0.6667, 0.8333, 0.3867], ["Ga", 0.5, 0.0, 0.3867], ["Ga", 0.6667, 0.3333, 0.3867], ["Ga", 0.8333, 0.6667, 0.3867], ["Ga", 0.8333, 0.1667, 0.3867], ["N", 0.1667, 0.6667, 0.3727], ["N", 0.3333, 1.0, 0.3727], ["N", 0.1667, 0.1667, 0.3727], ["N", 0.3333, 0.5, 0.3727], ["N", 0.5, 0.8333, 0.3727], ["N", 0.5, 0.3333, 0.3727], ["N", 0.6667, 0.6667, 0.3727], ["N", 0.8333, 1.0, 0.3727], ["N", 0.6667, 0.1667, 0.3727], ["N", 0.8333, 0.5, 0.3727], ["N", 0.0, 0.8333, 0.3727], ["N", 1.0, 0.3333, 0.3727], ["H", 0.3333, 1.0, 0.3504], ["H", 0.1667, 0.1667, 0.3504], ["H", 0.3333, 0.5, 0.3504], ["H", 0.5, 0.8333, 0.3504], ["H", 0.6667, 0.6667, 0.3504], ["H", 0.6667, 0.1667, 0.3504], ["H", 0.8333, 0.5, 0.3504], ["H", 0.0, 0.8333, 0.3504], ["H", 1.0, 0.3333, 0.3504], ["Ga", 0.0009, 0.5032, 0.9996], ["Ga", 0.176, 0.8391, 0.0029], ["Ga", 0.0014, 0.0046, 0.0019], ["Ga", 0.1627, 0.3331, 0.9999], ["Ga", 0.3351, 0.6716, 0.0005], ["Ga", 0.3348, 0.1655, 0.0003], ["Ga", 0.4937, 0.4999, 0.9985], ["Ga", 0.6653, 0.8324, 0.0028], ["Ga", 0.5016, 0.9994, 0.0009], ["Ga", 0.6701, 0.3414, 0.0001], ["Ga", 0.8344, 0.6706, 0.0029], ["Ga", 0.8285, 0.1649, 0.9993], ["N", 0.1672, 0.6665, 0.0147], ["N", 0.3411, 0.0051, 0.016], ["N", 0.1693, 0.1697, 0.0139], ["N", 0.3279, 0.5004, 0.014], ["N", 0.5015, 0.8352, 0.0155], ["N", 0.5007, 0.3358, 0.0136], ["N", 0.6624, 0.6641, 0.0147], ["N", 0.832, 0.0014, 0.0151], ["N", 0.6665, 0.1706, 0.0133], ["N", 0.8361, 0.5046, 0.0149], ["N", 0.0062, 0.84, 0.015], ["N", 0.995, 0.3326, 0.0136], ["Ga", 0.1666, 0.6658, 0.0569], ["Ga", 0.3349, 0.0013, 0.0577], ["Ga", 0.1676, 0.1676, 0.0567], ["Ga", 0.3326, 0.4999, 0.0564], ["Ga", 0.4997, 0.8335, 0.0575], ["Ga", 0.5003, 0.334, 0.0562], ["Ga", 0.6651, 0.6654, 0.0571], ["Ga", 0.8331, 0.0007, 0.0573], ["Ga", 0.6668, 0.1673, 0.0564], ["Ga", 0.8339, 0.5002, 0.0571], ["Ga", 0.0012, 0.8346, 0.0574], ["Ga", 0.9993, 0.3333, 0.0563], ["N", 0.0, 0.5, 0.0708], ["N", 0.1667, 0.8333, 0.0708], ["N", 0.0, 0.0, 0.0708], ["N", 0.1667, 0.3333, 0.0708], ["N", 0.3333, 0.6667, 0.0708], ["N", 0.3333, 0.1667, 0.0708], ["N", 0.5, 0.5, 0.0708], ["N", 0.6667, 0.8333, 0.0708], ["N", 0.5, 0.0, 0.0708], ["N", 0.6667, 0.3333, 0.0708], ["N", 0.8333, 0.6667, 0.0708], ["N", 0.8333, 0.1667, 0.0708], ["Ga", 0.0, 0.5, 0.1137], ["Ga", 0.1667, 0.8333, 0.1137], ["Ga", 0.0, 0.0, 0.1137], ["Ga", 0.1667, 0.3333, 0.1137], ["Ga", 0.3333, 0.6667, 0.1137], ["Ga", 0.3333, 0.1667, 0.1137], ["Ga", 0.5, 0.5, 0.1137], ["Ga", 0.6667, 0.8333, 0.1137], ["Ga", 0.5, 0.0, 0.1137], ["Ga", 0.6667, 0.3333, 0.1137], ["Ga", 0.8333, 0.6667, 0.1137], ["Ga", 0.8333, 0.1667, 0.1137], ["N", 0.1667, 0.6667, 0.1277], ["N", 0.3333, 1.0, 0.1277], ["N", 0.1667, 0.1667, 0.1277], ["N", 0.3333, 0.5, 0.1277], ["N", 0.5, 0.8333, 0.1277], ["N", 0.5, 0.3333, 0.1277], ["N", 0.6667, 0.6667, 0.1277], ["N", 0.8333, 1.0, 0.1277], ["N", 0.6667, 0.1667, 0.1277], ["N", 0.8333, 0.5, 0.1277], ["N", 0.0, 0.8333, 0.1277], ["N", 1.0, 0.3333, 0.1277], ["Ga", 0.1667, 0.6667, 0.1705], ["Ga", 0.3333, 1.0, 0.1705], ["Ga", 0.1667, 0.1667, 0.1705], ["Ga", 0.3333, 0.5, 0.1705], ["Ga", 0.5, 0.8333, 0.1705], ["Ga", 0.5, 0.3333, 0.1705], ["Ga", 0.6667, 0.6667, 0.1705], ["Ga", 0.8333, 1.0, 0.1705], ["Ga", 0.6667, 0.1667, 0.1705], ["Ga", 0.8333, 0.5, 0.1705], ["Ga", 0.0, 0.8333, 0.1705], ["Ga", 1.0, 0.3333, 0.1705], ["N", 0.0, 0.5, 0.1845], ["N", 0.1667, 0.8333, 0.1845], ["N", 0.0, 0.0, 0.1845], ["N", 0.1667, 0.3333, 0.1845], ["N", 0.3333, 0.6667, 0.1845], ["N", 0.3333, 0.1667, 0.1845], ["N", 0.5, 0.5, 0.1845], ["N", 0.6667, 0.8333, 0.1845], ["N", 0.5, 0.0, 0.1845], ["N", 0.6667, 0.3333, 0.1845], ["N", 0.8333, 0.6667, 0.1845], ["N", 0.8333, 0.1667, 0.1845], ["Ga", 0.0, 0.5, 0.2274], ["Ga", 0.1667, 0.8333, 0.2274], ["Ga", 0.0, 0.0, 0.2274], ["Ga", 0.1667, 0.3333, 0.2274], ["Ga", 0.3333, 0.6667, 0.2274], ["Ga", 0.3333, 0.1667, 0.2274], ["Ga", 0.5, 0.5, 0.2274], ["Ga", 0.6667, 0.8333, 0.2274], ["Ga", 0.5, 0.0, 0.2274], ["Ga", 0.6667, 0.3333, 0.2274], ["Ga", 0.8333, 0.6667, 0.2274], ["Ga", 0.8333, 0.1667, 0.2274], ["N", 0.1667, 0.6667, 0.2414], ["N", 0.3333, 1.0, 0.2414], ["N", 0.1667, 0.1667, 0.2414], ["N", 0.3333, 0.5, 0.2414], ["N", 0.5, 0.8333, 0.2414], ["N", 0.5, 0.3333, 0.2414], ["N", 0.6667, 0.6667, 0.2414], ["N", 0.8333, 1.0, 0.2414], ["N", 0.6667, 0.1667, 0.2414], ["N", 0.8333, 0.5, 0.2414], ["N", 0.0, 0.8333, 0.2414], ["N", 1.0, 0.3333, 0.2414], ["H", 0.3333, 1.0, 0.2637], ["H", 0.1667, 0.1667, 0.2637], ["H", 0.3333, 0.5, 0.2637], ["H", 0.5, 0.8333, 0.2637], ["H", 0.6667, 0.6667, 0.2637], ["H", 0.6667, 0.1667, 0.2637], ["H", 0.8333, 0.5, 0.2637], ["H", 0.0, 0.8333, 0.2637], ["H", 1.0, 0.3333, 0.2637], ["Al", 0.4476, 0.3059, 0.7271], ["Sm", 0.103, 0.0757, 0.8071], ["O", 0.5181, 0.7095, 0.6973], ["O", 0.3507, 0.7954, 0.8689], ["Al", 0.6535, 0.1156, 0.9319], ["Al", 0.4325, 0.1415, 0.7881], ["O", 0.0088, 0.1817, 0.906], ["O", 0.634, 0.4395, 0.8926], ["O", 0.8645, 0.6419, 0.6513], ["O", 0.6673, 0.8604, 0.6546], ["Sm", 0.8555, 0.9239, 0.8725], ["O", 0.8611, 0.0389, 0.7], ["O", 0.8511, 0.7144, 0.9642], ["O", 0.4972, 0.2249, 0.7], ["O", 0.1903, 0.7527, 0.7462], ["O", 0.7882, 0.2774, 0.915], ["Sm", 0.994, 0.8227, 0.734], ["O", 0.3748, 0.5581, 0.8456], ["O", 0.9956, 0.5189, 0.9594], ["Sm", 0.2992, 0.9689, 0.6841], ["O", 0.3694, 0.4019, 0.9032], ["O", 0.6812, 0.1024, 0.7394], ["O", 0.2678, 0.5766, 0.7255], ["O", 0.6862, 0.6709, 0.7885], ["Al", 0.5114, 0.8357, 0.8843], ["Sm", 0.6292, 0.7115, 0.7371], ["O", 0.5103, 0.9888, 0.6552], ["Sm", 0.024, 0.5206, 0.7322], ["Sm", 0.9429, 0.3269, 0.879], ["Sm", 0.6766, 0.4633, 0.7801], ["Al", 0.7828, 0.0609, 0.8199], ["O", 0.169, 0.5051, 0.8856], ["O", 0.8202, 0.121, 0.8555], ["Al", 0.98, 0.1659, 0.9442], ["O", 0.6162, 0.9589, 0.9119], ["Al", 0.8278, 0.8467, 0.9489], ["O", 0.4855, 0.4551, 0.6564], ["Al", 0.981, 0.3522, 0.6722], ["O", 0.4912, 0.8035, 0.7574], ["O", 0.6142, 0.8147, 0.8576], ["O", 0.0597, 0.4611, 0.833], ["O", 0.1525, 0.003, 0.7089], ["O", 0.4799, 0.7027, 0.9108], ["Sm", 0.492, 0.3281, 0.9322], ["Sm", 0.1009, 0.1516, 0.6864], ["O", 0.1257, 0.3128, 0.9599], ["O", 0.0767, 0.0115, 0.8573], ["O", 0.8983, 0.4868, 0.7962], ["O", 0.9078, 0.5562, 0.9099], ["Al", 0.497, 0.8235, 0.6723], ["O", 0.9689, 0.0126, 0.9614], ["O", 0.5044, 0.1274, 0.9204], ["O", 0.023, 0.6821, 0.6989], ["O", 0.2243, 0.9259, 0.9123], ["O", 0.2156, 0.2858, 0.8271], ["Al", 0.3464, 0.7562, 0.7333], ["Al", 0.4789, 0.2955, 0.6651], ["O", 0.8451, 0.2067, 0.6537], ["Al", 0.8138, 0.8932, 0.6771], ["O", 0.4262, 0.2632, 0.7639], ["O", 0.6918, 0.3675, 0.9598], ["O", 0.8872, 0.1975, 0.797], ["Al", 0.0283, 0.668, 0.6621], ["Al", 0.5236, 0.8234, 0.9428], ["Sm", 0.2062, 0.2328, 0.8758], ["O", 0.801, 0.7603, 0.7012], ["O", 0.7881, 0.689, 0.8651], ["Al", 0.9775, 0.3773, 0.7992], ["O", 0.6244, 0.9762, 0.8011], ["Sm", 0.2792, 0.5046, 0.9309], ["O", 0.2929, 0.6983, 0.8145], ["Al", 0.5666, 0.9882, 0.7657], ["Al", 0.8406, 0.8277, 0.7898], ["O", 0.407, 0.5127, 0.7872], ["Al", 0.35, 0.0036, 0.9416], ["Sm", 0.5737, 0.2784, 0.8542], ["O", 0.6408, 0.3191, 0.6537], ["O", 0.3677, 0.6943, 0.9609], ["Sm", 0.9025, 0.1359, 0.7468], ["O", 0.8849, 0.8419, 0.9146], ["O", 0.3583, 0.6862, 0.6521], ["O", 0.1404, 0.3357, 0.6532], ["O", 0.3206, 0.1542, 0.653], ["O", 0.1685, 0.8211, 0.6493], ["O", 0.0068, 0.8425, 0.7856], ["O", 0.8166, 0.1496, 0.958], ["Al", 0.3756, 0.4329, 0.8214], ["O", 0.22, 0.8572, 0.9643], ["O", 0.3142, 0.3217, 0.7099], ["Sm", 0.3263, 0.5079, 0.6829], ["O", 0.8278, 0.4507, 0.8556], ["O", 0.8304, 0.8989, 0.7555], ["O", 0.6698, 0.8311, 0.9612], ["O", 0.0585, 0.33, 0.7054], ["O", 0.5128, 0.9796, 0.9598], ["O", 0.4205, 0.875, 0.7035], ["Sm", 0.2072, 0.8177, 0.7935], ["Sm", 0.76, 0.53, 0.6953], ["O", 0.2903, 0.0421, 0.8124], ["O", 0.1064, 0.1591, 0.7612], ["Sm", 0.5083, 0.7375, 0.8101], ["O", 0.8532, 0.3767, 0.697], ["O", 0.3642, 0.1663, 0.8719], ["O", 0.032, 0.5134, 0.652], ["O", 0.5245, 0.4344, 0.8347], ["O", 0.0593, 0.3967, 0.7661], ["O", 0.3412, 0.1418, 0.9608], ["Sm", 0.5505, 0.5835, 0.8767], ["Al", 0.8046, 0.5574, 0.8814], ["O", 0.4573, 0.4777, 0.9598], ["Sm", 0.2487, 0.3866, 0.7545], ["Sm", 0.0358, 0.7554, 0.9345], ["Al", 0.8434, 0.4248, 0.9381], ["O", 0.0816, 0.7252, 0.8394], ["O", 0.8467, 0.5739, 0.7428], ["Sm", 0.2358, 0.9321, 0.8651], ["Sm", 0.6765, 0.1537, 0.6901], ["Al", 0.9629, 0.5552, 0.8314], ["O", 0.4158, 0.9981, 0.7688], ["Al", 0.244, 0.6123, 0.8518], ["O", 0.965, 0.9698, 0.6538], ["O", 0.5814, 0.4824, 0.73], ["O", 0.8545, 0.9453, 0.817], ["O", 0.5918, 0.2491, 0.8052]]}, "definitions": "The barrier for holes is the channel's valence edge less the insulator's, and that for electrons is the insulator's conduction edge less the channel's. By our own rule, the glass's valence edge passes over one filled level for every 20 anions, which in oxides usually puts it 0.2 to 0.7 eV under the highest, and with nitrogen can put it further. Its conduction edge passes over up to as many empty levels that are spread over fewer than ten atoms.", "run_times": ["r²SCAN and HSE06 on the channel's crystal in our DFT code (4 atoms): 11 s on 16 vCPUs (Intel Xeon).", "melt, quench and vibrations of the glass with PET-MAD, 6 runs (105 atoms): 2,243 to 2,611 s each on 4 vCPUs (AMD EPYC).", "r²SCAN relaxation of the glass in our DFT code, 6 runs (105 atoms): 200 to 678 s each on 16 vCPUs (AMD EPYC, Intel Xeon).", "levels of the glass in our DFT code, once with HSE06 and twice with dielectric-dependent PBE0, 6 runs (105 atoms): 163 to 250 s each on 16 vCPUs (AMD EPYC).", "melt and quench of the insulator on the channel with PET-MAD, 10 runs (292 atoms): 1,273 to 4,472 s each on 16 vCPUs (AMD EPYC).", "r²SCAN relaxation of the stack in our DFT code, 10 runs (382 atoms): 460 to 1,142 s each on 16 vCPUs (AMD EPYC, Intel Xeon)."]}